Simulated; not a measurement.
{"formula": "Fe2Pt5Al", "space_group": "Pbam", "property": "magnetic ground state among collinear orders", "method": {"name": "r²SCAN", "program": "dft", "known_error": "On metals of V to Ni other than oxides and halides in our tests, it told rightly whether a magnet has a net moment or is an antiferromagnet in 82 of 96, made strong magnets' net moments 14% too large on average, and gave moments to 13 of 22 that have no magnetic order. Its competing phases and elements may have used any of our builds. Put on one zero, their energies agreed within 0.13 meV per atom in nine of ten, but about one magnetic run in fifty ended in another state."}, "notes": ["The moments are spins alone, and a site's is that within a sphere whose radius is about 0.4 of its atom's shortest bond.", "A label such as Pt2 counts that element's sites, in the structure's order.", "The values with spin–orbit coupling rest on a further run, with no atom moved and the spins started along c. All the others leave it out.", "r²SCAN puts the magnetic metals Cr, Fe and Co too low in energy beside many of their compounds, so one that has been made can seem unstable, most of all where that element is among its competing phases.", "Plain r²SCAN's moments in the antiferromagnetic metals that we tested were about right where the measured ones are large, but 1 to 2 μB too high where those are about 2 μB or less. Plain r²SCAN also gives moments, small or large, to many metals that have no magnetic order."], "caution": "Some of these results are doubtful; see the notes after them.", "values": {"magnetic_order": "antiferromagnetic", "kind_of_order_is_decided_in_this_method": true, "net_moment_μB_per_formula_unit": 0.0, "site_moments_μB": {"Fe": [3.46, -3.46], "Pt2": [0.17, -0.17]}, "with_spin_orbit": {"sizes_of_spin_moments_μB": {"Fe": 3.45, "Pt": {"from": 0.0, "to": 0.16}}}, "without_it_on_the_same_k_points": {"sizes_of_spin_moments_μB": {"Fe": 3.46, "Pt": {"from": 0.0, "to": 0.17}}}, "list_of_orders": [{"order": "the ground state's order (spins opposed in none of the Fe–Fe pairs at 3.62 Å, none at 3.67 Å and all at 3.97 Å)", "energy_meV_per_magnetic_atom": -122}, {"order": "spins opposed in half of the Fe–Fe pairs at 3.62 Å, none at 3.67 Å and all at 3.97 Å", "energy_meV_per_magnetic_atom": -112}, {"order": "spins opposed in half of the Fe–Fe pairs at 3.62 Å, all at 3.67 Å and none at 3.97 Å", "energy_meV_per_magnetic_atom": -104}, {"order": "spins opposed in all of the Fe–Fe pairs at 3.62 Å, all at 3.67 Å and none at 3.97 Å", "energy_meV_per_magnetic_atom": -94}, {"order": "parallel spins", "energy_meV_per_magnetic_atom": 0}]}, "structure": {"cell": {"a": 5.418, "b": 10.688, "c": 3.987}, "sites": [["Fe", "4g", 0.1925, 0.1386, 0], ["Pt", "2b", 0, 0, 0.5], ["Pt", "4g", 0.2013, 0.3926, 0], ["Pt", "4h", 0.0565, 0.7394, 0.5], ["Al", "2d", 0, 0.5, 0.5]], "relaxed_in": "r²SCAN", "starting_structure": "a calculated one from the Alexandria database"}, "ground_state": {"method": "r²SCAN", "program": "dft", "energy_above_hull_meV_per_atom": 10}, "notes_on_the_results": {"notes": ["By their coarse meshes of k-points, the list's energies can be several meV off.", "Spins are parallel out to 3.62 Å, and opposed in all of the Fe–Fe pairs at 3.99 Å and in none at 4.46 Å. The spins form alternating (001) layers, 4.0 Å apart.", "This is the lowest state found from 15 collinear starts. The list's distances and energies, per Fe, are from rougher runs with fewer k-points, on the structure relaxed from parallel spins. With the two compared states relaxed and with the full k-points, this state lies 124 meV per Fe below parallel spins. The list leaves out further states, from −86 up.", "By our own fit to the orders' energies, the couplings compete. So a non-collinear order, which this search leaves out, may be lower."]}}